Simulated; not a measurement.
{"formula": "ScTiAs", "space_group": "P4/nmm", "property": "a calculation that gave no result", "of": {"calculation": "magnetocrystalline anisotropy", "settings": {"functional": "r2SCAN", "self-consistent": false}}, "method": {"name": "magnetocrystalline anisotropy, for the crystal as relaxed in r²SCAN", "program": "dft"}, "caution": "The crystal's structure or ground state is in some doubt; see the notes after the results.", "structure": {"origin_choice": 2, "cell": {"a": 3.831, "c": 7.293}, "sites": [["Sc", "2c", 0.25, 0.25, 0.3542], ["Ti", "2a", 0.75, 0.25, 0], ["As", "2c", 0.25, 0.25, 0.7381]], "relaxed_in": "r²SCAN", "starting_structure": "a calculated one from the Alexandria database"}, "ground_state": {"method": "r²SCAN", "program": "dft", "energy_above_hull_meV_per_atom": 0, "magnetic_order": "antiferromagnetic", "kind_of_order_is_decided_in_this_method": false}, "notes_on_the_results": {"notes": ["The anisotropy is not settled, since the spins' response to spin–orbit coupling could not be solved.", "The remaining notes are on the crystal's structure and ground state.", "The magnetic order is undecided, since the lowest states are too close to rank with confidence. DFT often gives a metal weak moments that the real one lacks, so this one's may not be real."]}, "run_times": {"this_calculation": ["r²SCAN single point with force-theorem magnetic anisotropy, stopped by an error (12 atoms, 200 k-points, spin-polarised): 63 s on 16 vCPUs (AMD EPYC)."]}}